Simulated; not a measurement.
{"formula": "SrTiNiP2", "space_group": "I-4m2", "property": "plasma frequency and Fermi velocity", "method": {"name": "r²SCAN", "program": "The DFT code and BoltzTraP2 26.3.1", "known_error": "In our tests on 28 metals, its plasma frequencies missed the measured ones by 13% in the median and were mostly too high, most of all in the magnets Fe and FeSn, at 1.7 and 2.6 times the measured."}, "notes": ["BoltzTraP2 interpolated the bands from 525 irreducible k-points. The sums over the Fermi surface are at 300 K, without spin–orbit coupling. The plasma frequency is Drude's, unscreened. All electrons are taken to have one mean free path λ, which isn't calculated. Correlations that make electrons heavier are left out."], "caution": "Some of these results are doubtful; see the notes after them.", "values": {"plasma_frequency_eV": 0.39, "rms_fermi_velocity_1e5_m_per_s": 1.26, "resistivity_times_mean_free_path_1e-16_ohm_m2": 451, "lowest_plasma_frequency_eV": 0.34, "highest_plasma_frequency_eV": 0.46, "resistivity_times_mean_free_path_along_best_axis_1e-16_ohm_m2": 319, "resistivity_times_mean_free_path_along_worst_axis_1e-16_ohm_m2": 570}, "structure": {"cell": {"a": 3.887, "c": 12.423}, "sites": [["Sr", "2a", 0, 0, 0], ["Ti", "2c", 0, 0.5, 0.25], ["Ni", "2d", 0, 0.5, 0.75], ["P", "4e", 0, 0, 0.3588]], "relaxed_in": "r²SCAN", "starting_structure": "a calculated one from the Alexandria database"}, "ground_state": {"method": "r²SCAN", "program": "dft", "energy_above_hull_meV_per_atom": 46, "magnetic_order": "none"}, "notes_on_the_results": {"notes": ["The plasma frequency is 0.34 eV in the ab plane and 0.46 along c, with a root mean square of 0.39. On their own k-mesh, these sums have 0.068 states per eV and atom at the Fermi level.", "The resistivity times λ is 570 × 10⁻¹⁶ Ω m² in the ab plane and 319 along c, with a harmonic mean of 451.", "In this method it has few carriers, whose number rests on a slight overlap of the bands, so these figures are only rough.", "The remaining notes are on the crystal's structure and ground state.", "The ground state's bands, in r²SCAN, touch or overlap only slightly, and that functional can close a real gap."]}, "run_times": {"this_property": ["r²SCAN single point with band energies, 4 runs (5 atoms, 512 k-points): from 15 s (bands at 87 k-points) to 32 s (bands at 320 k-points) on 4 vCPUs (AMD EPYC), summing to 90 s.", "r²SCAN single point with band energies (5 atoms, 512 k-points, bands at 525 k-points): 9 s on 16 vCPUs (AMD EPYC).", "BoltzTraP2, band interpolation and Boltzmann transport, 3 runs (5 atoms, 5 bands): from 4 s (87 irreducible k-points) to 4 s (525 irreducible k-points) on 4 vCPUs (AMD EPYC), summing to 12 s.", "Together these used 9.2 vCPU-minutes."]}}